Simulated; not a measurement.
{"formula": "Ba2ZnO3", "space_group": "C2/c", "property": "barrier to an ion's migration", "of": {"ion": "Zn", "charge": 2, "mechanism": "vacancy", "path": "the easiest that leads in all three directions"}, "method": {"name": "r²SCAN in a supercell, on paths from nudged elastic bands in the learned potential PET-MAD", "program": "The DFT code, with UPET 0.3.1 and ASE 3.30 for the paths", "known_error": "For doubly charged ions in crystals without moments we have compared only four barriers with measurements, which plain r²SCAN missed by 0.1 to 0.3 eV, three of them too low; the highest of those barriers is about 2.7 eV."}, "notes": ["The barrier is the least energy, above the lowest form of one isolated vacancy, at which the hops that were found join into one network in three directions. The energy to make the vacancy, its binding to other defects, and zero-point motion are left out.", "The supercell has 72 atoms and repeats every 10.5 Å, with the crystal's lattice held. The vacancy is made by removing Zn²⁺, against a uniform background charge, so no polaron goes with it.", "The potential's own values and the size corrections come from structures that the learned potential PET-MAD relaxed and DFT didn't. The potential was trained on r²SCAN, and has no notion of charge.", "Each energy has its own size correction, for the strain between the defect and its periodic copies, which the potential finds in a cell of 288 atoms. By a sum over point charges, the charge's interaction with its copies makes the barrier too high by about 1.2 eV divided by the static permittivity, which wasn't calculated.", "Fixed settings of the search for hops, unless a run says otherwise: BFGS relaxes the defect's forms to 0.015 eV/Å or for 150 steps, whichever comes first. A band starts with 5 to 9 images between its ends, and has springs of 1 eV/Å² and the improved tangent. FIRE moves it to 0.3 eV/Å or for 25 steps, and then, with its top image climbing and looser limits for the others, to 0.04 eV/Å or for 80 steps. A band that passes a resting place is split there. A top image that hasn't settled is then moved on its own, by BFGS. A hop is given up if its ends relax to other places, if over 0.12 eV/Å is left on its top image, or if an atom jumps over 2.2 Å between images. In a larger cell BFGS relaxes each form and saddle to 0.01 eV/Å or for 110 steps, with a saddle kept from moving along its band. Any band still running 120 minutes into the search is stopped, and so is any relaxation at 180 minutes.", "Fixed settings of DFT's correction of a hop: it takes up to 10 quasi-Newton steps, which start from the potential's force constants and move no atom over 0.2 Å. They end once the next is predicted to change the energy by under 0.02 eV, or 0.06 after the last that is allowed, and that change is added. A saddle whose first forces reach 0.15 eV/Å (rms) is also tested by a step off it, if any step is left.", "The remaining notes are on the crystal's structure and ground state.", "The gap in r²SCAN is typically 20 to 30% too narrow, by our tests."], "caution": "Some of these results are doubtful; see the notes after them.", "values": {"barrier_in_all_three_directions_eV": 4.12, "hops_calculated_in_DFT": [{"between": "two Zn sites", "length_Å": 5.05, "saddle_above_the_lowest_form_eV": 4.09}, {"between": "two Zn sites", "length_Å": 6.1, "saddle_above_the_lowest_form_eV": 4.12}], "neighbours_of_the_moving_ion": {"at_the_limiting_saddle": "2 O at 1.83 Å", "nearest_other_atom_there": "O at 2.46 Å", "nearest_O_there_had_they_not_moved": "1.81 to 2.51 Å", "nearest_O_when_it_is_on_its_lattice_site": "4 at 1.98 Å"}, "size_correction_in_the_barrier_eV": -0.03, "by_the_learned_potential_alone": {"barrier_in_all_three_directions_eV": 4.21, "energies_along_the_limiting_hop_without_size_correction_eV": [0.0, 0.72, 1.95, 3.8, 4.01, 3.97, 4.23, 3.47, 0.74, 0.15, 0.0], "limiting_hop_bows_by_Å": 1.6}}, "structure": {"cell": {"a": 5.849, "b": 11.374, "c": 12.585, "beta": 93.29}, "sites": [["Ba", "8f", 0.2336, 0.2051, 0.3474], ["Ba", "8f", 0.2409, 0.1037, 0.925], ["Zn", "8f", 0.2294, 0.4983, 0.8362], ["O", "4e", 0, 0.003, 0.25], ["O", "4e", 0, 0.4063, 0.25], ["O", "8f", 0.1818, 0.3297, 0.8669], ["O", "8f", 0.2271, 0.0985, 0.5352]], "relaxed_in": "r²SCAN", "starting_structure": "a measured one from the Crystallography Open Database"}, "ground_state": {"method": "r²SCAN", "program": "dft", "energy_above_hull_meV_per_atom": 0, "magnetic_order": "none"}, "notes_on_the_results": {"notes": ["The path also needs 1 other kind of hop, with a lower saddle, which this calculation left to the potential. The search tries no hop longer than 6.3 Å, and the 4.12 eV hop is nearly that long, so it may have missed a lower path.", "In the potential, and before any correction for the cell's size, the limiting hop has a resting place on the way, 0.26 eV below the saddle.", "On the potential's vacancy and saddle, r²SCAN found forces of 0.11 eV/Å (rms). Relaxing them in r²SCAN moved atoms by up to 0.08 Å. That took 1 step for the vacancy and 1 step for the saddle.", "The easiest path, which crosses the crystal along a, takes 3.38 eV, by a calculation that rests partly on structures which only the potential relaxed.", "The potential's own barrier is rough, as any over 3 eV is, since a potential learns few cells that are so squeezed.", "In the supercell the potential has 2.82 eV for the saddle that limits its own easiest path, and on the same structures, with no atom moved, a second potential, PET-OMat, has 2.99 eV.", "The search follows a limited number of forms and hops, and can miss a lower path. Of 7 candidate hops, 5 were followed to a saddle."]}, "run_times": {"this_property": ["The learned potential PET-MAD, relaxations and nudged elastic bands for a vacancy's hops (71 atoms, at least 5 paths, minima and saddles relaxed again with 287 atoms): 20 min on 16 vCPUs (Intel Xeon).", "The learned potential PET-MAD, finite-difference Hessian to precondition DFT's steps, 3 runs (71 atoms): 42 to 68 s each on 4 vCPUs (AMD EPYC), summing to 2.6 min.", "r²SCAN single point, 6 runs (71 atoms, 1 k-point, charged cell): 17 to 26 s each on 4 vCPUs (AMD EPYC), summing to 2.2 min.", "Together these used 5.8 vCPU-hours."]}}